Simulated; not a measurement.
{"formula": "Hf3Te2", "space_group": "I4/mmm", "property": "dilute substitutional solute", "of": {"solute": "Si"}, "method": {"name": "r²SCAN+rVV10 supercell, relaxed in a fixed cell and corrected for its strain", "program": "dft", "known_error": "In pure non-magnetic metals, plain r²SCAN missed 22 measured heats of solution by 0.13 eV on average and up to 0.5, 32 changes of volume by 0.6 Å³ and up to 3.8, with transition metals' the worst, and 18 bindings with a vacancy by 0.07 eV and up to 0.2, and all three heats at saturation were 0.3 to 0.7 eV too high; no compound was checked."}, "notes": ["One atom of Si took the place of one of Te or Hf in a supercell of 50 atoms that repeats every 10.8 Å, and the atoms were relaxed in the fixed cell. Each of three unlike sites was calculated.", "An element's sites are numbered in the order in which the structure lists them.", "The values leave out spin–orbit coupling."], "structure": {"cell": {"a": 3.683, "c": 18.253}, "sites": [["Hf", "2a", 0, 0, 0], ["Hf", "4e", 0, 0, 0.4064], ["Te", "4e", 0, 0, 0.1657]], "relaxed_in": "r²SCAN+rVV10", "starting_structure": "a calculated one from the Materials Project"}, "values": {"replaces": "Te", "heat_of_solution_from_its_element_eV": 0.05, "chemical_potential_of_the_replaced_atom_for_that_heat_from_its_element_eV": -1.77, "heat_of_solution_at_saturation_eV": 2.33, "change_of_volume_Å3_per_solute_atom": -3.2}, "ground_state": {"method": "r²SCAN+rVV10", "program": "dft", "energy_above_hull_meV_per_atom": 0, "magnetic_order": "none"}, "notes_on_the_results": {"notes": ["Its heat of solution on Te is 0.05 eV, counted from Si (space group Fd-3m). That is for the growth of the host that favours the solute most, with a chemical potential, counted from the element at 0 K, of −1.77 eV for Te, in equilibrium with elemental Hf. The heat would be 0.74 eV on Hf2 and 1.03 eV on Hf1, in the growth that favours each. So those differences needn't be site preferences. The Si prefers the site of Te to that of Hf2 by 0.99 eV where the host is grown poorest in Te, and the site of Te to that of Hf2 by 0.26 eV where it is poorest in Hf. At saturation the heat on Te is 2.33 eV, with chemical potentials, counted from the elements at 0 K, of −1.84 eV for Si and −1.34 eV for Te, in equilibrium with solid Hf₂Si from the Materials Project and solid Hf₅Te₈ (structure by analogy). That heat depends on how stable solid Hf₅Te₈ really is, for which only a predicted structure was used. The higher the heat at saturation, the less dissolves.", "With the Si on Te, relaxing moves the nearest atoms: 5 Hf by between 0.08 Å inwards and 0.04 Å outwards. The Si ends 0.40 Å off the site, and as nearest neighbours has 5 Hf at 2.68 Å. By the cell's stress and the host's bulk modulus, each atom of Si would shrink the crystal by 3.2 Å³, or 13% of a mean atom's volume. This state has no moments, and no run started with one on the solute.", "On Hf2 the Si would change the volume by +4.6 Å³, ends 1.06 Å off the site, and has 5 Hf at 2.65 Å. On Hf1 it would change the volume by −7.5 Å³, ends 0.84 Å off the site, and has 8 Hf at 2.63 to 3.07 Å.", "No site between the atoms was calculated. Each cell was relaxed again after the Si had been pushed 0.3 Å off its place, so that no symmetry could hold it. That lowered the cell's energy by 0.23 eV for the lone Si on Hf1, and the results above are for that form. A lower form may still have been missed. Zero-point motion and the entropy of vibrations are left out."]}, "run_times": {"this_property": ["Choice of a supercell: 2 s on 16 vCPUs (AMD EPYC).", "r²SCAN+rVV10 single point (5 atoms, 1,200 k-points): 72 s on 4 vCPUs (AMD EPYC).", "r²SCAN+rVV10 single point, 2 runs (5 atoms, 1,200 k-points): 36 to 77 s each on 4 vCPUs (AMD EPYC).", "r²SCAN+rVV10 single point, 4 runs (50 atoms, 120 k-points): 3.4 to 6.2 min each on 16 vCPUs (AMD EPYC), summing to 19 min.", "r²SCAN+rVV10 relaxation in a fixed cell, 10 runs (50 atoms, 18 k-points): from 65 s (5 steps) to 3.7 min (6 steps) on 16 vCPUs, summing to 22 min.", "Together these used 11 vCPU-hours.", "Its runs, timed or not, include those on the perfect crystal, but not any shared ones behind its elements' energies and its competing phases."]}}